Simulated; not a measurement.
{"formula": "Sr8RhPt2", "space_group": "C2/m", "property": "electric field gradients and quadrupole couplings", "method": {"name": "r²SCAN", "program": "dft", "known_error": "These runs use's own PAW data, which differ from the ground state's."}, "notes": ["The gradients are for atoms at rest. Vzz is the tensor's principal value of largest size. A coupling is the size of eQVzz/h, for the isotope's tabulated quadrupole moment Q (Stone, IAEA, INDC(NDS)-0833, 2021). A site's number counts its element's sites in the structure's order.", "Spin–orbit coupling is left out, which can move the gradients at and beside Pt. In our tests it moved some heavy elements' by next to nothing, and Bi's in Bi₂Se₃ by over half.", "We haven't compared a gradient at Pt with measurement, so the known error doesn't cover it."], "caution": "Some of these results are doubtful; see the notes after them.", "structure": {"cell": {"a": 13.041, "b": 9.478, "c": 7.292, "beta": 107.88}, "sites": [["Sr", "4i", 0.1373, 0, 0.7533], ["Sr", "4i", 0.4265, 0, 0.2401], ["Sr", "8j", 0.1472, 0.2027, 0.2602], ["Rh", "2a", 0, 0, 0], ["Pt", "4i", 0.3162, 0, 0.5543]], "relaxed_in": "r²SCAN", "starting_structure": "a calculated one from the Alexandria database"}, "values": {"sites": {"Sr1": {"Vzz_1e21_V_per_m2": -6.93, "asymmetry": 0.05, "isotope": "87Sr", "quadrupole_coupling_size_MHz": 51.1, "highest_NQR_line_MHz": 8.52}, "Sr2": {"Vzz_1e21_V_per_m2": -3.58, "asymmetry": 0.83, "isotope": "87Sr", "quadrupole_coupling_size_MHz": 26.4, "highest_NQR_line_MHz": 4.14}, "Sr3": {"Vzz_1e21_V_per_m2": 4.58, "asymmetry": 0.91, "isotope": "87Sr", "quadrupole_coupling_size_MHz": 33.8, "highest_NQR_line_MHz": 5.23}, "Rh": {"Vzz_1e21_V_per_m2": -2.59, "asymmetry": 0.31}, "Pt": {"Vzz_1e21_V_per_m2": -4.48, "asymmetry": 0.4, "Vzz_axis": "at 49° to its shortest bond (to Sr)"}}}, "ground_state": {"method": "r²SCAN", "program": "dft", "energy_above_hull_meV_per_atom": 19, "magnetic_order": "none"}, "notes_on_the_results": {"notes": ["By Löwdin's projections in the DFT code, Pt's d orbitals hold 9.23 electrons, and dxy + dx²−y² − (dxz + dyz)/2 − dz² is −0.01, with z along the axis of Vzz. These counts move charge from anions to cations, so they compare only between sites with like neighbours, and to about 0.03 electron. A positive imbalance makes Vzz more positive, but uneven p orbitals, which aren't counted, often outweigh it.", "The gradient at Pt is what is left of large parts that cancel.", "At Sr1, Sr2, Sr3 and Rh, a coarser mesh of k-points may change the gradient by up to a quarter, or by 0.04 × 10²¹ V/m² where it is small.", "Where the asymmetry is near 1, Vzz's sign and axis say little."]}, "run_times": {"this_property": ["r²SCAN single point with electric field gradients (11 atoms, 448 k-points): 3.5 min on 4 vCPUs (Intel Xeon).", "r²SCAN single point with electric field gradients on a coarser k-mesh as a check (11 atoms, 196 k-points): 68 s on 4 vCPUs (Intel Xeon).", "r²SCAN single point (11 atoms, 196 k-points): 19 s on 16 vCPUs (AMD EPYC).", "Together these used 23 vCPU-minutes."]}}